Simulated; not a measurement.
{"formula": "Ba2MgBi2", "space_group": "Cmc2_1", "property": "Raman spectrum", "method": {"name": "harmonic modes at Γ, from force constants by displacements in r²SCAN+rVV10, and Born charges and Raman tensors by perturbation theory in r²SCAN, with Placzek's formula for a powder's areas at 532 nm and 300 K, off resonance", "program": "The DFT code, with our own scripts for the modes, their symmetries and their areas", "known_error": "In our tests on 40 insulators, half of 110 measured Raman lines were met within 1.4%, and nine in ten within 7%; the line of largest area was the one that is measured strongest in 8 of 10 crystals (whose spectra we took from memory), and no efficiency was set against a measured one."}, "notes": ["Strongest means of largest area. Widths aren't calculated, and a narrow line may stand taller.", "Only a few kinds of bond are examined in naming a mode's motion, so it may also stretch others.", "The vibrations are calculated without spin–orbit coupling, which can shift them with such heavy atoms.", "Stability away from Γ wasn't calculated.", "The remaining notes are on the crystal's structure and ground state.", "The ground state's two gaps alone don't show whether spin–orbit coupling has inverted the bands.", "Without spin–orbit coupling, the gap in r²SCAN+rVV10 of a compound of Pb, Bi or Po can be far wider than the real one, as it is in PbTe and Bi₂Te₃.", "With spin–orbit coupling a gap in r²SCAN+rVV10 is usually too narrow, unless the bands are inverted, so it needn't be nearer the real one than the gap without."], "caution": "Some of these results are doubtful; see the notes after them.", "structure": {"cell": {"a": 4.996, "b": 18.659, "c": 8.538}, "sites": [["Ba", "4a", 0, 0.0325, 0], ["Ba", "4a", 0, 0.205, 0.3254], ["Mg", "4a", 0, 0.4076, 0.148], ["Bi", "4a", 0, 0.1686, 0.7278], ["Bi", "4a", 0, 0.4372, 0.7929]], "relaxed_in": "r²SCAN+rVV10", "starting_structure": "a calculated one from the Open Quantum Materials Database"}, "values": {"lines_allowed_by_symmetry": 27, "strongest_line_cm-1": 93, "strongest_line_percent_of_area": 17, "strongest_line_efficiency_1e-9_per_cm_per_sr": 1600, "total_efficiency_1e-9_per_cm_per_sr": 9500, "lines": [{"frequency_cm-1": 41, "symmetry": "A1", "area_percent_of_strongest": null, "kinetic_energy_and_motion": "Bi 68%, Ba 31%"}, {"frequency_cm-1": 46, "symmetry": "A2", "area_percent_of_strongest": null, "kinetic_energy_and_motion": "Bi 58%, Ba 40%"}, {"frequency_cm-1": 47, "symmetry": "B2", "area_percent_of_strongest": null, "kinetic_energy_and_motion": "Bi 64%, Ba 34%"}, {"frequency_cm-1": 52, "symmetry": "A1", "area_percent_of_strongest": 80, "kinetic_energy_and_motion": "Bi 70%, Ba 28%"}, {"frequency_cm-1": 56, "symmetry": "B1", "area_percent_of_strongest": "<1", "kinetic_energy_and_motion": "Bi 51%, Ba 49%"}, {"frequency_cm-1": 64, "symmetry": "A1", "area_percent_of_strongest": 67, "kinetic_energy_and_motion": "Ba 87%"}, {"frequency_cm-1": 67, "symmetry": "A2", "area_percent_of_strongest": 16, "kinetic_energy_and_motion": "Bi 73%, Ba 24%"}, {"frequency_cm-1": 68, "symmetry": "B2", "area_percent_of_strongest": 16, "kinetic_energy_and_motion": "Bi 78%, Ba 22%"}, {"frequency_cm-1": 75, "symmetry": "A1", "area_percent_of_strongest": 73, "kinetic_energy_and_motion": "Bi 88%"}, {"frequency_cm-1": 76, "symmetry": "B1", "area_percent_of_strongest": 28, "kinetic_energy_and_motion": "Ba 51%, Bi 46%"}, {"frequency_cm-1": 78, "symmetry": "B2", "area_percent_of_strongest": 6, "kinetic_energy_and_motion": "Bi 58%, Ba 41%"}, {"frequency_cm-1": 79, "symmetry": "B2", "area_percent_of_strongest": 7, "kinetic_energy_and_motion": "Bi 76%, Ba 22%"}, {"frequency_cm-1": 80, "symmetry": "A2", "area_percent_of_strongest": 3, "kinetic_energy_and_motion": "Bi 51%, Ba 48%"}, {"frequency_cm-1": 81, "symmetry": "A2", "area_percent_of_strongest": 5, "kinetic_energy_and_motion": "Ba 87%"}, {"frequency_cm-1": 91, "symmetry": "A1", "area_percent_of_strongest": 53, "kinetic_energy_and_motion": "Ba 74%, Bi 25%"}, {"frequency_cm-1": 93, "symmetry": "A1", "area_percent_of_strongest": 100, "kinetic_energy_and_motion": "Ba 69%, Bi 29%"}, {"frequency_cm-1": 94, "symmetry": "B2", "area_percent_of_strongest": 2, "kinetic_energy_and_motion": "Ba 73%, Bi 27%"}, {"frequency_cm-1": 97, "symmetry": "A1", "area_percent_of_strongest": 9, "kinetic_energy_and_motion": "Ba 57%, Bi 41%"}, {"frequency_cm-1": 97, "symmetry": "B2", "area_percent_of_strongest": 1, "kinetic_energy_and_motion": "Ba 80%"}, {"frequency_cm-1": 98, "symmetry": "B1", "area_percent_of_strongest": 3, "kinetic_energy_and_motion": "Ba 60%, Bi 40%"}, {"frequency_cm-1": 107, "symmetry": "B2", "area_percent_of_strongest": 7, "kinetic_energy_and_motion": "Ba 74%, Bi 22%"}, {"frequency_cm-1": 140, "symmetry": "A1", "area_percent_of_strongest": 33, "kinetic_energy_and_motion": "Mg 92%; stretches Mg–Bi"}, {"frequency_cm-1": 167, "symmetry": "B2", "area_percent_of_strongest": 11, "kinetic_energy_and_motion": "Mg 85%; stretches Mg–Bi"}, {"frequency_cm-1": 212, "symmetry": "B2", "area_percent_of_strongest": 5, "kinetic_energy_and_motion": "Mg 96%; stretches Mg–Bi"}, {"frequency_cm-1": 216, "symmetry": "A1", "area_percent_of_strongest": 48, "kinetic_energy_and_motion": "Mg 94%; stretches Mg–Bi"}, {"frequency_cm-1": 218, "symmetry": "B1", "area_percent_of_strongest": 11, "kinetic_energy_and_motion": "Mg 93%; stretches Mg–Bi"}, {"frequency_cm-1": 219, "symmetry": "A2", "area_percent_of_strongest": 3, "kinetic_energy_and_motion": "Mg 94%; stretches Mg–Bi"}], "optical_modes_by_where_symmetry_allows_them": {"Raman": "5A2", "Raman and infrared": "9A1 + 4B1 + 9B2"}, "mean_electronic_permittivity": 10.08}, "ground_state": {"method": "r²SCAN+rVV10", "program": "dft", "energy_above_hull_meV_per_atom": 0, "magnetic_order": "none"}, "notes_on_the_results": {"notes": ["Its lines under 50 cm⁻¹ aren't counted among the strongest, in the shares or in the efficiencies. They lie close to the laser's own line, and their areas go nearly as the inverse square of an unsure frequency. As calculated, and in percent of the strongest line above 50 cm⁻¹, those areas are 12 at 41, 42 at 46 and under 1 at 47 cm⁻¹.", "The line at 52 cm⁻¹ is 80% as strong as the strongest, so a small error could make them change places.", "In the vibration at 93 cm⁻¹, with the largest move of an atom taken as 0.1 Å, the first-order changes of length include 0.00 to +0.03 Å for Mg–Bi (2.95 to 3.15 Å long, and changing most at 3.15) and −0.08 to +0.10 Å for Ba–Bi (3.44 to 3.65 Å long, and changing most at 3.54).", "For the three strongest lines above 50 cm⁻¹, the sites with at least 15% of the kinetic energy are: Ba1 (58%) and Bi2 (21%) in the A1 line at 93 cm⁻¹; Bi1 (45%), Bi2 (25%) and Ba2 (16%) in the A1 line at 52 cm⁻¹; Bi2 (61%) and Bi1 (27%) in the A1 line at 75 cm⁻¹. An element's sites are numbered in the structure's order.", "With a least direct gap of only 0.85 eV in r²SCAN+rVV10, the Raman strengths are rough, and in our test a gap of 1.2 eV gave ZnO the wrong strongest line. They grow fast as a gap narrows, so any error in the gap shows in them, and a laser of 2.33 eV that is near the real gap, or above it, gives other strengths, by resonance.", "Polar modes are given at their transverse frequencies, with only the Raman area that is scattered within about 15 cm⁻¹ of those. Their longitudinal and oblique waves scatter at other frequencies, up to 229 cm⁻¹, and are left out of the lines, the total and the shares."]}, "run_times": {"this_property": ["r²SCAN+rVV10 finite-difference Γ-point phonons with their ground state (10 atoms, 60 k-points): 62 s on 16 vCPUs (AMD EPYC).", "r²SCAN DFPT permittivity and Born charges with their ground state (10 atoms, 60 k-points, 540-point k-mesh for the density and further k-points of its own for the field's response): 2.7 min on 16 vCPUs (AMD EPYC).", "r²SCAN DFPT Raman tensors and χ⁽²⁾ with their ground state (10 atoms, 75 k-points, 1,008-point k-mesh for the density and further k-points of its own for the field's response): 45 min on 16 vCPUs (Intel Xeon).", "Together these used 13 vCPU-hours."]}}